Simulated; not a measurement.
{"formula": "Eu2P3N7", "space_group": "P-42_1m", "property": "relaxed structure and formation energy", "method": {"name": "r²SCAN", "program": "dft", "known_error": "On compounds other than oxides and halides in our tests, it missed measured formation enthalpies by 0.06 eV per atom and volumes by 1.6% on average. Its competing phases and elements may have used any of our builds. Put on one zero, their energies agreed within 0.13 meV per atom in nine of ten, but about one magnetic run in fifty ended in another state."}, "notes": ["A learned potential took the relaxation's first steps, and DFT finished it. No distortion of lower symmetry was looked for, except any that an order of spins or orbitals brings, so the crystal may be unstable against one.", "The hull is built from a list of measured and predicted phases of these elements, in the same method. Most of those were relaxed by a learned potential and then loosely by DFT, which in a few left the potential's cell as it was.", "A label such as P1 counts that element's sites, in the structure's order.", "Our list of phases has no other structure of this formula, so none was compared.", "r²SCAN can make the volume of a compound of divalent Eu 5% too small. It also binds trivalent Eu too weakly, by about 0.6 eV for each Eu atom beyond its usual error, in our test against measurement.", "r²SCAN can choose the wrong magnetic order in a metal."], "caution": "Some of these results are doubtful; see the notes after them.", "structure": {"cell": {"a": 7.412, "c": 5.162}, "sites": [["Eu", "4e", 0.1628, 0.6628, 0.4895], ["P", "2a", 0, 0, 0], ["P", "4e", 0.3586, 0.8586, 0.0311], ["N", "2c", 0, 0.5, 0.8362], ["N", "4e", 0.3573, 0.8573, 0.7253], ["N", "8f", 0.083, 0.1644, 0.8199]], "relaxed_in": "r²SCAN", "before_relaxation": {"source": "a guess, made by putting other elements into another crystal's structure, and relaxing or resizing it with learned potentials", "space_group": "P-42_1m", "cell": {"a": 7.379, "c": 5.178}, "sites": [["Eu", "4e", 0.1637, 0.6637, 0.4931], ["P", "2a", 0, 0, 0], ["P", "4e", 0.3585, 0.8585, 0.0326], ["N", "2c", 0, 0.5, 0.8347], ["N", "4e", 0.3581, 0.8581, 0.7279], ["N", "8f", 0.0817, 0.1648, 0.82]]}}, "values": {"formation_energy_eV_per_atom": -1.034, "energy_above_hull_meV_per_atom": 0, "cohesive_energy_eV_per_atom": 5.04, "band_gap_eV": 0.0, "states_at_fermi_level_per_eV_per_atom": 0.14, "unenhanced_sommerfeld_coefficient_mJ_per_K2_per_mol_of_atoms": 0.34, "density_g_per_cm3": 5.8, "volume_Å3_per_atom": 11.82, "magnetic_order": "ferromagnetic", "kind_of_order_is_decided_in_this_method": true, "net_moment_μB_per_formula_unit": 12.0, "dimensions_of_bonding": 3, "is_polar": false, "nearest_neighbours_Å": {"P–N": 1.58, "Eu–N": 2.37}, "neighbours": {"Eu": "8 N at 2.37 to 2.80 Å [distorted EuN₈ square antiprism]", "P1": "4 N at 1.65 Å", "P2": "4 N (1 at 1.58, 1 at 1.63 and 2 at 1.69 Å)", "N1": "2 P at 1.63 Å (130° apart) and 2 Eu at 2.47 Å", "N2": "1 P at 1.58 Å and 3 Eu (1 at 2.37 and 2 at 2.53 Å)", "N3": "2 P at 1.65 and 1.69 Å (118° apart) and 2 Eu at 2.47 and 2.80 Å"}, "shortest_distances_of_other_pairs_Å": {"Eu–P": 3.13, "Eu–Eu": 3.41}, "lowest_mixture_of_other_formulas": [{"formula": "EuP2N4", "space_group": "Ama2", "share_of_atoms": 0.583, "formation_energy_eV_per_atom": -1.012, "structure_is_from": "our own calculations"}, {"formula": "Eu3P3N7", "space_group": "P2/c", "share_of_atoms": 0.361, "formation_energy_eV_per_atom": -1.151, "structure_is_by_analogy": true}, {"formula": "N2", "space_group": "Pa-3", "share_of_atoms": 0.056, "formation_energy_eV_per_atom": -0.016, "structure_is_from": "the Materials Project"}], "energy_above_that_mixture_meV_per_atom": -27}, "notes_on_the_results": {"notes": ["The states at the Fermi level are averaged over about 0.1 eV. Its bands overlap so little that this average may be what gives it most of them, so they and the Sommerfeld coefficient are only rough.", "Through its 8 N, Eu shares a face with 1 Eu, edges with 4 Eu and 3 P, and corners with 7 P. Through its 4 N, P1 shares corners with 8 Eu and 4 P (P–N–P 118°). Through its 4 N, P2 shares edges with 3 Eu, and corners with 3 Eu and 3 P (P–N–P 118 to 130°).", "The formation energy is relative to distorted bcc Eu (antiferromagnetic in r²SCAN), black P (measured enthalpies usually start from red P or else from white P, which lies higher) and N₂ molecules.", "The relaxed crystal is itself among the listed phases, one built by analogy with a form of Ho₂P₃N₇.", "Its Eu has a moment of about 6 μB, which marks it as trivalent, or nearly so. The real trivalent ion has no moment in its ground state, since its orbital moment, which is left out here, cancels its spin. r²SCAN also puts its one empty majority-spin 4f level at or just above the Fermi level, which closes any real gap or makes it far too narrow.", "It has no gap, as the valence and conduction bands overlap, by at least 0.11 eV. r²SCAN puts europium's filled 4f states too high, which often closes a gap, and then makes its magnetic order unreliable. In that functional the crystal's electrons nearly fill whole bands, so the real one may well be a semiconductor."]}, "run_times": {"relaxation_and_ground_state": ["The learned potential PET-OMat, first guess at the structure, which DFT may not use (24 atoms): 9 s on 4 vCPUs (Intel Xeon).", "r²SCAN single point (24 atoms, 45 k-points, spin-polarised): 23 s on 4 vCPUs (AMD EPYC).", "r²SCAN single point, 14 runs (spin-polarised): from 9 s (24 atoms, 175 k-points, light settings) to 69 s (48 atoms, 64 k-points, light settings) on 16 vCPUs, summing to 6.6 min.", "r²SCAN relaxation (24 atoms, 175 k-points, spin-polarised, 5 steps): 25 s on 16 vCPUs (AMD EPYC).", "r²SCAN single point with band energies, 6 runs (24 atoms, 300 k-points, spin-polarised): from 29 s (bands at 14 k-points) to 81 s (bands at 284 k-points) on 16 vCPUs, summing to 4.8 min.", "Together these used 3.2 vCPU-hours."]}}